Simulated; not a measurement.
{"formula": "La4RuAu3", "space_group": "P4/mmm", "property": "magnetic ordering temperature, exchange couplings and magnons", "method": {"name": "r²SCAN linear response, with a classical Monte Carlo", "program": "The DFT code and UppASD 6.0.2"}, "notes": ["The spins are turned slightly, with all the electrons free to relax, and the energy is mapped on E = −Σ J e·e over pairs of unit vectors, so a positive J favours parallel spins.", "The Curie–Weiss temperature is much rougher than an ordering temperature, and can have the wrong sign where couplings compete.", "A coupling's neighbours are the number of such pairs that an atom of its first site has, on average.", "The values leave out spin–orbit coupling.", "The remaining notes are on the crystal's structure and ground state.", "The crystal lies 85 meV per atom above another structure of this formula, one built by analogy with a form of La₄AgAu₃, in space group Pm.", "The magnetic orders were compared without spin–orbit coupling, which is strong on Ru, and can change which is lowest."], "caution": "Some of these results are doubtful; see the notes after them.", "values": {"neel_temperature_K": 178, "mean_field_temperature_K": 244, "curie_weiss_temperature_K": 236, "model_keeps_the_order": true, "magnon_bandwidth_meV": 576, "mean_spins_with_what_they_induce_μB": {"Ru": 0.33}, "chief_couplings": [{"pair": "Ru–Ru", "distance_Å": 3.68, "neighbours": 4, "spins": "parallel", "J_meV": 10.2}, {"pair": "Ru–Ru", "distance_Å": 5.2, "neighbours": 4, "spins": "parallel", "J_meV": -1.0}, {"pair": "Ru–Ru", "distance_Å": 7.36, "neighbours": 4, "spins": "parallel", "J_meV": 4.1}, {"pair": "Ru–Ru", "distance_Å": 11.04, "neighbours": 4, "spins": "parallel", "J_meV": 1.5}, {"pair": "Ru–Ru", "distance_Å": 14.72, "neighbours": 4, "spins": "parallel", "J_meV": 0.5}, {"pair": "Ru–Ru", "distance_Å": 15.63, "neighbours": 8, "spins": "opposed", "J_meV": -0.07}]}, "structure": {"cell": {"a": 3.679, "c": 15.188}, "sites": [["La", "2g", 0, 0, 0.1124], ["La", "2g", 0, 0, 0.3718], ["Ru", "1c", 0.5, 0.5, 0], ["Au", "1d", 0.5, 0.5, 0.5], ["Au", "2h", 0.5, 0.5, 0.2462]], "relaxed_in": "r²SCAN", "starting_structure": "a calculated one from the Alexandria database"}, "ground_state": {"method": "r²SCAN", "program": "dft", "energy_above_hull_meV_per_atom": 85, "magnetic_order": "antiferromagnetic", "kind_of_order_is_decided_in_this_method": false}, "notes_on_the_results": {"notes": ["In this calculation it is a metal.", "All of one atom's couplings add up to: Ru +63.1 meV. In such a sum each counts as positive where it favours this order. The model fades them out between 12 and 24 Å, and each sum is of the faded ones, though the chief couplings are given whole. In the model, parallel spins lie 1.0 meV per spin above this order, with the structure held.", "In the model this order is stable against every small turn, so no spiral, canting or other order lies lower.", "In one direction its order has next to no stiffness, since its layers or chains are hardly coupled or since couplings cancel, and a lone layer or chain of such spins never quite orders. So the Monte Carlo's figure is only an estimate: the temperature at which the order spreads across the finite sample that was simulated, or across one of its layers. Whether and where the real crystal orders would depend on its anisotropy and on quantum fluctuations, which are left out.", "The magnons are from linear spin-wave theory without anisotropy, and a softer mode lies below the long waves, so no speed is given for them. The higher magnons would be broadened by the electrons' spin flips. The model holds these small moments at a fixed size, so its magnons may be far off.", "The response is on a k-mesh of 242 points, with a smearing of 0.1 eV.", "Moments this small change their size as they turn, which the model leaves out, so the temperatures may be wrong by a factor of two or more.", "A metal's distant couplings converge slowly. In our test on 142 metals of up to 16 atoms, by the force theorem, a k-mesh 1.5 times as fine, with the couplings faded out by 36 Å, changed the mean-field temperature by a median 1%. It changed those stiffnesses and magnon speeds that we would give as values by a median 3%, and one in ten by over 14%, and it reversed the order's stability against small turns in 9 of the metals.", "The remaining notes are on the crystal's structure and ground state.", "The magnetic order is undecided, since the lowest states are too close to rank with confidence. DFT often gives a metal weak moments that the real one lacks, so this one's may not be real."]}, "run_times": {"this_property": ["r²SCAN single point (16 atoms, 50 k-points, spin-polarised, light settings): 30 s on 4 vCPUs (Intel Xeon).", "r²SCAN single point with exchange couplings (16 atoms, 242 k-points, spin-polarised): 7.7 min on 16 vCPUs (Intel Xeon).", "UppASD, classical Heisenberg Monte Carlo temperature scan with the model's ground state and spin waves (2 spins and 298 couplings per cell, supercells of some thousands of spins): 6.5 min on 2 vCPUs (AMD EPYC).", "Together these used 2.3 vCPU-hours."]}}